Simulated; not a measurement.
{"formula": "NbPdGa2", "space_group": "P4/mmm", "property": "optical response and colour of a metal", "method": {"name": "r²SCAN", "program": "dft", "known_error": "In our tests on 21 metals, its reflectance near 633 nm missed the measured one by 4 percentage points in the median, but by 19 to 28 in copper, TiN and AuAl₂, and in an earlier test by 38 in VN."}, "notes": ["The spectrum is that of independent particles, without local fields or spin–orbit coupling. The free electrons' damping isn't calculated, but taken as 0.1 eV. The transitions between bands are smeared by 0.1 eV, and their lifetimes, which would smooth peaks and dips, are left out.", "A reflectance is a flat surface's at normal incidence, and the colour is that of its mirror reflection in daylight. They and ε are means over polarisations. The film is free-standing and has that mean ε, and the sunlight is AM1.5G. The sphere is far smaller than the wavelength, and a value for a range is a mean over photon energy.", "The lowest plasmon is taken as the first energy at which ε₁ rises through zero with an ε₂ under 2, or under 5 if that zero is sharp. The strongest peak of energy loss can lie far higher. Over 8 eV ε₁ often grazes zero, so the plasmon can be many eV wide, and another zero could have counted. Its energy hasn't been tested against measurement."], "values": {"unscreened_plasma_energy_of_free_electrons_eV": 5.2, "least_unscreened_plasma_energy_over_polarisations_eV": 5.14, "polarisation_of_plasmon_and_onset": "none, as they are those of the mean ε", "lowest_plasmon_eV": 17.68, "interband_onset_eV": null, "reflectance_percent": {"450 nm": 49, "550 nm": 53, "633 nm": 53, "650 nm": 53}, "permittivity_at_633_nm": {"ε1": 2.0, "ε2": 19}, "interband_ε2": {"0.5 eV": 29, "0.75 eV": 34, "1 eV": 34, "1.25 eV": 29, "1.5 eV": 25, "2 eV": 19, "3 eV": 15, "5 eV": 11}, "colour_CIELAB": {"L*": 78, "a*": -1, "b*": 4, "C*": 4}, "sunlight_absorbed_by_an_opaque_piece_percent": 42, "daylight_through_a_10_nm_film_percent": 22, "width_of_hyperbolic_range_eV": 0.0, "absorption_of_a_small_sphere_in_water_um2_per_um3": {"400 to 700 nm": 14, "700 to 1350 nm": 5.2}, "mean_interband_ε2_from_800_to_2500_nm": 31}, "structure": {"cell": {"a": 2.927, "c": 7.181}, "sites": [["Nb", "1a", 0, 0, 0], ["Pd", "1b", 0, 0, 0.5], ["Ga", "2h", 0.5, 0.5, 0.2709]], "relaxed_in": "r²SCAN", "starting_structure": "a calculated one from the Alexandria database"}, "ground_state": {"method": "r²SCAN", "program": "dft", "energy_above_hull_meV_per_atom": 90, "magnetic_order": "none"}, "notes_on_the_results": {"notes": ["The free electrons' plasma energy is 5.20 eV (5.2 across c and 5.1 along c). The mean ε₁ first rises through zero at 1.85 eV, but with an ε₂ of 20 that is too damped to count as a plasmon. The lowest zero that is sharp, or has little loss, is the plasmon at 17.68 eV.", "Up to 8 eV, the mean ε₂ of the transitions between bands has a local peak of 34 at 0.9 eV. It is already over 1 at 0.3 eV, the lowest energy that is looked at, so no onset is given. A clear window, in which it stays under 1 just above the plasmon, is looked for only where the plasmon lies under 5 eV.", "At 633 nm, by axis, ε is 5.9 + 20i across c and −5.8 + 17i along c. Depending on the polarisation, it reflects 50% across c and 59% along c, a contrast of 9 points.", "The absorption of a small sphere of it in water has no strong, clear peak between 0.5 and 5 eV, but rises to 48 μm² per μm³ by 5 eV. The sphere's plasmon needs ε₁ near −3.5 and a small ε₂.", "From 1.24 eV to 2.34 eV, ε₁ is negative for one polarisation and positive for another, and that is the widest of several such stretches. But to count as hyperbolic it has to be larger in size than ε₂ in both, and no such range is 0.05 eV wide. Within that stretch it comes nearest at 2.00 eV, where ε is 6.5 + 21i across c and −5.1 + 16i along c."]}, "run_times": {"this_property": ["r²SCAN single point with independent-particle optics (4 atoms, 968 k-points, 484-point k-mesh for the optics, 59 bands, k·p interpolation between the k-points): 60 s on 4 vCPUs (Intel Xeon)."]}}